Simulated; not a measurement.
{"formula": "AgBrF3", "space_group": "P1", "property": "relaxed structure and formation energy", "method": {"name": "r²SCAN+rVV10", "program": "dft", "known_error": "On layered crystals in our tests, it missed measured formation enthalpies by 0.08 eV per atom and volumes by 1.9% on average; but in 131 F-rich crystals, r²SCAN+rVV10, mostly without a U, made every volume smaller than the measured one, by 6% on average. Its competing phases and elements may have used any of our builds. Put on one zero, their energies agreed within 0.13 meV per atom in nine of ten, but about one magnetic run in fifty ended in another state."}, "notes": ["The hull is built from a list of measured and predicted phases of these elements, in the same method. Most of those were relaxed by a learned potential and then loosely by DFT, which in a few left the potential's cell as it was.", "In our tests the cohesive energies of 22 transition metals missed by 0.4 eV per atom on average, and a compound carries its elements' errors in proportion.", "A label such as Ag1 counts that element's sites, in the structure's order.", "The formation energy is relative to fcc Ag, solid Br₂ and F₂ molecules.", "Our list of phases has no other structure of this formula, so none was compared.", "Without a U, the gap in r²SCAN+rVV10 of a compound with moments on an open d shell can be several times too narrow.", "r²SCAN+rVV10 can choose the wrong magnetic order, or give one to a crystal that really has none."], "caution": "Some of these results are doubtful; see the notes after them.", "values": {"formation_energy_eV_per_atom": -0.975, "energy_above_hull_meV_per_atom": 87, "cohesive_energy_eV_per_atom": 2.44, "band_gap_eV": 0.57, "gap_is_direct": false, "least_direct_gap_eV": 0.59, "density_g_per_cm3": 4.62, "volume_Å3_per_atom": 17.59, "magnetic_order": "ferrimagnetic", "kind_of_order_is_decided_in_this_method": true, "net_moment_μB_per_formula_unit": 0.0, "dimensions_of_bonding": 2, "is_polar": true, "nearest_neighbours_Å": {"Br–F": 1.83, "Ag–F": 2.06}, "neighbours": {"Ag1": "4 F (2 at 2.07, 1 at 2.14 and 1 at 2.52 Å) and 1 Br at 2.54 Å [distorted AgF₄Br square pyramid; 1 more Br at 3.05 Å]", "Ag2": "3 F (2 at 2.06 and 1 at 2.16 Å) and 1 Br at 2.60 Å [AgF₃Br square, angles 84 to 95°]", "Br1": "2 F at 1.84 and 2.03 Å (172° apart) and 1 Ag at 2.60 Å", "Br2": "2 F at 1.83 and 2.08 Å (178° apart) and 1 Ag at 2.54 Å", "F1": "1 Br at 2.03 Å and 1 Ag at 2.14 Å (Br–F–Ag 131°)", "F2 and F6": "2 Ag at 2.06 to 2.07 Å (132 to 135° apart)", "F3 and F5": "1 Br at 1.83 to 1.84 Å", "F4": "1 Br at 2.08 Å and 2 Ag at 2.16 and 2.52 Å"}, "shortest_distances_of_other_pairs_Å": {"Ag–Ag": 3.77}, "lowest_mixture_of_other_formulas": [{"formula": "AgF2", "space_group": "Pbca", "share_of_atoms": 0.6, "formation_energy_eV_per_atom": -1.343, "structure_is_from": "the Materials Project"}, {"formula": "BrF3", "space_group": "Cmc2_1", "share_of_atoms": 0.267, "formation_energy_eV_per_atom": -0.96, "structure_is_from": "the Materials Project"}, {"formula": "Br2", "share_of_atoms": 0.133}], "energy_above_that_mixture_meV_per_atom": 87}, "structure": {"cell": {"a": 4.277, "b": 6.421, "c": 7.483, "alpha": 77.14, "beta": 61.69, "gamma": 87.63}, "sites": [["Ag", "1a", 0, 0, 0], ["Ag", "1a", 0.4425, 0.4747, 0.0411], ["Br", "1a", 0.3937, 0.669, 0.3224], ["Br", "1a", 0.9709, 0.1341, 0.6623], ["F", "1a", 0.1146, 0.9088, 0.2547], ["F", "1a", 0.1807, 0.7071, 0.9369], ["F", "1a", 0.3809, 0.0061, 0.5265], ["F", "1a", 0.5121, 0.2835, 0.8231], ["F", "1a", 0.6684, 0.4777, 0.397], ["F", "1a", 0.7876, 0.2733, 0.0996]], "relaxed_in": "r²SCAN+rVV10", "before_relaxation": {"source": "a calculated one from the Alexandria database", "space_group": "P1", "cell": {"a": 4.775, "b": 6.468, "c": 6.705, "alpha": 81.66, "beta": 73.43, "gamma": 85.06}, "sites": [["Ag", "1a", 0, 0, 0], ["Ag", "1a", 0.4523, 0.4646, 0.0549], ["Br", "1a", 0.3815, 0.6864, 0.3664], ["Br", "1a", 0.8994, 0.1662, 0.6616], ["F", "1a", 0.0535, 0.88, 0.299], ["F", "1a", 0.1899, 0.7074, 0.9306], ["F", "1a", 0.282, 0.1433, 0.4924], ["F", "1a", 0.4797, 0.2068, 0.8587], ["F", "1a", 0.6681, 0.5365, 0.4742], ["F", "1a", 0.8248, 0.2794, 0.1219]]}}, "notes_on_the_results": {"notes": ["DFT reaches this structure both by itself and after a learned potential has taken the relaxation's first steps. No distortion of lower symmetry was looked for, except any that an order of spins or orbitals brings, so the crystal may be unstable against one.", "The crystal's relaxation moved far from the starting structure.", "Through its 4 F, Ag1 shares corners with 3 Ag (Ag–F–Ag 108 to 135°). Through its 3 F, Ag2 shares corners with 3 Ag (Ag–F–Ag 108 to 135°). That count leaves out Br.", "The strongest bonds, judged by their lengths, form layers, and the shortest contact between those is Br–F at 2.90 Å.", "Its opposed Ag moments are equal, as in an antiferromagnet, and it counts as ferrimagnetic only because no symmetry relates their sites.", "The band gap runs from the top of the valence bands at the zone-boundary point k = (0.5, 0, 0) in the spin of the negative moments to the bottom of the conduction bands at a point near k = (−0.24, 0.28, 0.1) in the other. The least direct gap within one spin lies at the zone-boundary point k = (0.5, 0, 0). Here k is in the reciprocal axes of the conventional cell."]}, "run_times": {"relaxation_and_ground_state": ["The learned potential PET-MAD, first guess at the structure, which DFT may not use (10 atoms): 17 s on 4 vCPUs (Intel Xeon).", "r²SCAN+rVV10 single point (10 atoms, 54 k-points, spin-polarised): 2.3 min on 4 vCPUs (Intel Xeon).", "r²SCAN+rVV10 single point, 7 runs (20 atoms, spin-polarised, light settings): from 28 s (36 k-points) to 62 s (45 k-points) on 16 vCPUs (Intel Xeon), summing to 5.1 min.", "r²SCAN+rVV10 relaxation, 16 runs: from 11 s (10 atoms, 54 k-points, spin-polarised, 2 steps) to 2.0 min (20 atoms, 144 k-points, spin-polarised, 2 steps) on 16 vCPUs, summing to 14 min.", "r²SCAN+rVV10 single point, 38 runs: from 7 s (10 atoms, 72 k-points, spin-polarised, light settings) to 37 s (10 atoms, 288 k-points, spin-polarised) on 16 vCPUs (Intel Xeon), summing to 9.4 min.", "r²SCAN+rVV10 single point, 8 runs (10 atoms): from 15 s (72 k-points, light settings) to 36 s (48 k-points, spin-polarised) on 4 vCPUs (Intel Xeon), summing to 2.7 min.", "r²SCAN+rVV10 single point with band energies, 2 runs (10 atoms, 250 k-points, spin-polarised): 49 s (bands at 84 k-points) and 63 s (bands at 374 k-points) on 16 vCPUs (Intel Xeon).", "Together these used 8.5 vCPU-hours."]}}